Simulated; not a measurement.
{"formula": "PtSn3S8", "space_group": "R-3m", "property": "orbital make-up of the electronic states", "method": {"name": "r²SCAN+rVV10, with Löwdin's projections of the states", "program": "our DFT code", "known_error": "In our tests on 61 crystals, our DFT code and VASP agreed within 0.05 eV on a centre and 1 point on a share nine times in ten, but another choice of orbitals often changes a share by 10 to 60% of itself, and typically moves a centre by 0.1 eV, or by 0.3 for an early metal's d and 0.7 for a metal's p."}, "notes": ["Our DFT code projects the states on free atoms' orbitals, made orthogonal by Löwdin's method, and our own script averages over energy, so counts and shares are approximate.", "A shell's centre is the mean energy of the middle 80% of its filled states, over all its element's atoms, and its marks are the means around their 10% and 90% points. Its count includes its share of the bonds, so a formally empty shell has one too.", "Energies are from the valence-band top, and states are counted down to −12 eV, or −17 for Sn 5s, Sn 5p and S 3p. A shell may have gaps between its marks, so its centre is a mean and needn't be a level. Weight in a distant band can pull a mark far out, and the centre too.", "The shares of the highest filled and the lowest empty state are means over any states that are degenerate with them. Those within 0.3 eV can differ, since a flatter band nearby can outweigh that state.", "The rest of the states lies in shells that aren't named, such as most elements' outer s, or in no orbital, as between the atoms. Most metals' empty p shells aren't projected on, so their neighbours' counts and shares take in part of that weight.", "These states are calculated without spin–orbit coupling, which would split Pt 5d and Sn 5p.", "The remaining notes are on the crystal's structure and ground state.", "The gap in r²SCAN+rVV10 is typically 20 to 30% too narrow, by our tests."], "values": {"filled_shells": {"Pt 5d": {"electrons_per_atom": 8.2, "centre_eV": -3.99, "lower_mark_eV": -5.5, "upper_mark_eV": -1.6}, "Sn 5s": {"electrons_per_atom": 1.2, "centre_eV": -7.75, "lower_mark_eV": -13.8, "upper_mark_eV": -4.4}, "Sn 5p": {"electrons_per_atom": 2.0, "centre_eV": null, "lower_mark_eV": null, "upper_mark_eV": -1.7}, "S 3p": {"electrons_per_atom": 4.5, "centre_eV": -2.43, "lower_mark_eV": -5.7, "upper_mark_eV": -0.5}}, "shares_within_0.3_eV_of_the_valence_band_top_percent": {"S 3p": 93, "Pt 5d": 5, "the rest": 2}, "shares_within_0.3_eV_of_the_conduction_band_bottom_percent": {"S 3p": 51, "Pt 5d": 32, "Sn 5p": 4, "Sn 5s": 1, "the rest": 11}, "shares_of_the_highest_filled_state_percent": {"S 3p": 89, "Pt 5d": 7, "Sn 5s": 1, "the rest": 2}, "shares_of_the_lowest_empty_state_percent": {"S 3p": 49, "Pt 5d": 34, "Sn 5p": 4, "Sn 5s": 1, "the rest": 13}}, "structure": {"cell": {"a": 7.252, "c": 17.768}, "sites": [["Pt", "3a", 0, 0, 0], ["Sn", "9e", 0.5, 0, 0], ["S", "6c", 0, 0, 0.2502], ["S", "18h", 0.1565, 0.8435, 0.0778]], "relaxed_in": "r²SCAN+rVV10", "starting_structure": "a calculated one from the Alexandria database"}, "ground_state": {"method": "r²SCAN+rVV10", "program": "our DFT code", "energy_above_hull_meV_per_atom": 15, "magnetic_order": "none"}, "notes_on_the_results": {"notes": ["Part of Sn 5p lies far down, among the s bands, which pull its lower mark down to −13.1 eV, and can pull its centre too, which comes out at −6.03 eV, so neither is given as a value."]}, "run_times": {"this_property": ["Our DFT code, r²SCAN+rVV10 single point with density of states (12 atoms, 5×5×5 k-mesh, 10×10×10 k-mesh for the density of states): 17 s on 16 vCPUs (AMD EPYC)."]}}